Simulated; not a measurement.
{"material": "amorphous SiO₂/largely crystalline HfO₂ with an oxide layer of 75% Ti and 25% Ge", "family": "dipole layers between amorphous silica and largely crystalline hafnia", "design": {"dopant": "Ti", "codopant": "Ge", "share": 25}, "added_cations_1e14_per_cm2": {"Ge": 1.81, "Ti": 5.44}, "method": "Learned potentials made this structure. NEP89 quenched the two films, and PET-MAD relaxed them, and then, with every mass set to 25 u, melted the middle of the stack at 5000 K, held it at 3200 K for 4.5 ps, cooled it to 1400 K in 9 ps and then to 100 K, and relaxed it. r²SCAN at 500 eV (PAW, Γ point, dipole correction) then relaxed it for up to 12 steps, towards 0.12 eV/Å. Atoms tagged 0 stayed where the potentials put them, and those tagged 2 moved as one body. The undoped stacks' and crystalline oxides' values were calculated beforehand in the DFT code, with the same PAW files. A threshold shift is the vacuum step of a blank, which is the same stack with a layer of HfO₂, less this stack's.", "check_against_measurements": "This method missed its check: for six elements, differences between mean shifts were 0.32 V off, where 0.25 was allowed and predicting no change gives 0.44. That supports a large change's direction, and not its size. The other quantities are unchecked. No measured shift was compared for Ge. Measured with Ti alone, in other stacks: about +0.25 V for 1 nm of its oxide (Maeng et al., Applied Physics Letters 96, 082905, 2010).", "limits": "There is no silicon channel, gate metal or fixed charge, and the layer was put at the interface by hand. The potentials have no explicit long-range electrostatics. PET-MAD's energies favour large dipoles more than r²SCAN's do, so it probably exaggerates differences between layers. The slab's free faces can set its gap. The melt's height is fixed by an assumed volume for each oxide, which the added thickness mostly repeats.", "note": "This is one small glass. Its step scatters from glass to glass by 0.6 to 1.2 V, depending on the layer, so only the mean of many is a prediction. A state's shares are as the DFT code divides it among the atoms, and another division would give other shares.", "zero_of_the_shifts": "The blank only adds HfO₂ to HfO₂, which should shift nothing, yet its vacuum step lies 0.26 ± 0.05 V from that of the stack with no layer, for an unknown cause. So the zero of these shifts is unsure by about that much, and those from the blank were mostly more negative than the measured ones. This layer's mean shift is negative from the blank and positive from the stack with no layer, so the calculation doesn't show which way it moves a threshold.", "threshold_shift_of_all_cells_V": {"mean": -0.078, "standard_error": 0.054, "cells": 124, "mean_from_the_stack_with_no_layer": 0.187}, "r2SCAN": {"vacuum_step_hafnia_less_silica_eV": -2.275, "slab_gap_eV": 2.966, "highest_filled_state_shares": {"O": 0.95, "Si": 0.01, "Hf": 0.01, "Ti": 0.02, "Ge": 0.0}, "lowest_empty_state_shares": {"O": 0.26, "Si": 0.0, "Hf": 0.06, "Ti": 0.67, "Ge": 0.01}, "threshold_shift_V": 0.6, "largest_force_left_eV_per_angstrom": 0.104, "dopants": {"Ge": {"effective_coordination_number": 4.71, "oxygen_bond_angstrom": 1.821, "share_of_its_oxygens_on_Si": 0.3, "share_of_its_oxygens_on_Hf": 0.6}, "Ti": {"effective_coordination_number": 4.41, "oxygen_bond_angstrom": 1.863, "share_of_its_oxygens_on_Si": 0.31, "share_of_its_oxygens_on_Hf": 0.65}}, "Si_O_Si_bridges": 42, "oxygens_on_one_Si": 12, "O_O_bonds": 0}, "structure_from_the_learned_potentials": {"cell_angstrom": [10.5, 10.5, 29.0], "elements": "O O O Si O O O Si Si Si O O O O Si O O O O O O O O O O Si Si O O O Si Si O Si O O Si O O O Si Si Si O Si O O Si O O O O O O O O Si O Si O O Si Si O Si O Si Si O Si O O O Hf O O Hf O O Hf O O O Hf O O Hf Hf Hf O O Hf Hf O O O Hf Hf O O O O O O O Hf O Hf Hf Hf O O O O O O O Hf O O Hf O O Hf O Hf O O O Hf Hf O Hf O O O O O O O O Hf Hf O O Ti O O Ti Ge O O O O O O O O Ti Ge Ti O Ti O Ti O O O", "tags": "100111011010110110000010100110101110001000001010011100100010110000110111221221111112122221112211212222122111121212221111221121111111212112222121111111111111111111111111", "positions_angstrom": [[9.025, 5.763, 15.99], [8.244, 7.063, 5.167], [1.873, 1.411, 6.986], [2.1, 4.122, 13.857], [1.98, 2.548, 14.422], [2.175, 6.053, 10.16], [1.326, 9.439, 7.256], [7.442, 6.726, 11.005], [10.28, 2.882, 9.565], [7.905, 9.722, 8.463], [5.268, 8.845, 16.846], [9.821, 8.393, 6.446], [7.619, 0.4, 15.858], [10.403, 1.366, 13.275], [4.308, 3.884, 6.376], [2.753, 8.96, 12.377], [5.766, 2.67, 10.228], [9.495, 9.501, 8.792], [7.973, 9.884, 5.252], [5.726, 4.216, 5.652], [7.394, 2.097, 5.52], [3.8, 10.243, 7.481], [1.225, 3.552, 9.845], [7.485, 3.846, 7.569], [7.574, 6.048, 9.478], [7.238, 3.66, 5.956], [0.405, 1.994, 6.736], [9.941, 9.854, 11.764], [6.471, 8.093, 11.234], [1.698, 5.361, 7.722], [2.856, 9.941, 11.098], [2.68, 9.256, 8.103], [3.702, 4.042, 10.501], [2.112, 9.033, 13.869], [10.006, 1.795, 10.723], [7.784, 0.582, 7.582], [1.443, 4.853, 6.192], [3.001, 4.612, 5.681], [6.508, 0.5, 11.824], [8.394, 4.509, 5.178], [8.338, 4.94, 8.427], [3.43, 1.327, 7.376], [1.965, 6.646, 8.662], [0.536, 7.417, 8.719], [6.052, 9.673, 10.956], [4.382, 4.26, 7.98], [9.215, 4.096, 9.5], [0.031, 8.687, 7.848], [7.431, 8.528, 7.424], [2.273, 9.513, 9.652], [3.009, 8.289, 14.951], [4.459, 9.955, 10.801], [0.649, 3.451, 6.099], [0.347, 5.81, 5.389], [6.835, 9.918, 9.583], [4.195, 2.248, 6.289], [9.213, 5.822, 5.704], [9.158, 5.789, 7.331], [5.863, 2.024, 11.761], [9.852, 1.128, 5.856], [3.978, 7.515, 18.622], [0.206, 0.8, 11.8], [8.248, 0.815, 6.028], [3.086, 7.684, 8.043], [8.273, 8.459, 6.009], [10.147, 2.132, 8.131], [2.188, 4.52, 10.718], [4.498, 3.261, 9.351], [3.798, 1.894, 8.848], [7.1, 4.516, 13.171], [2.045, 0.13, 14.388], [8.899, 7.184, 11.594], [9.238, 1.01, 21.557], [5.314, 9.847, 22.258], [7.589, 8.19, 17.892], [4.04, 2.704, 23.455], [5.513, 6.168, 21.945], [0.433, 8.921, 19.635], [1.255, 1.461, 17.024], [3.226, 4.782, 19.417], [10.068, 5.891, 19.819], [9.718, 2.498, 15.438], [1.762, 4.548, 18.06], [2.934, 7.73, 23.202], [8.486, 8.505, 14.246], [1.146, 4.38, 21.762], [5.407, 2.634, 21.915], [7.867, 0.968, 23.093], [0.476, 6.377, 21.745], [6.047, 6.085, 17.052], [9.306, 0.654, 18.28], [7.566, 0.674, 19.662], [2.693, 4.383, 23.064], [3.494, 9.685, 23.65], [9.036, 3.878, 21.329], [7.184, 7.209, 20.676], [0.075, 2.579, 22.022], [3.916, 1.055, 19.326], [6.113, 8.116, 22.747], [6.962, 5.955, 23.442], [3.9, 4.288, 21.419], [6.428, 4.353, 21.538], [4.531, 4.06, 17.938], [8.828, 9.489, 23.055], [1.239, 8.325, 22.292], [8.606, 9.182, 16.064], [6.632, 1.007, 17.97], [5.485, 0.304, 16.322], [6.237, 4.096, 18.982], [8.088, 7.589, 22.616], [3.614, 6.112, 16.361], [9.236, 2.638, 23.574], [4.767, 2.38, 15.5], [1.562, 2.713, 23.627], [1.664, 6.139, 23.506], [1.218, 0.722, 22.086], [5.593, 9.65, 19.944], [9.125, 7.724, 19.243], [8.713, 4.49, 13.528], [2.737, 2.69, 19.415], [10.325, 9.818, 21.493], [3.967, 7.758, 21.543], [7.965, 5.399, 18.668], [8.416, 2.008, 17.088], [6.251, 0.025, 23.833], [4.812, 4.546, 15.844], [9.6, 7.814, 21.31], [10.323, 10.321, 15.802], [5.394, 2.467, 19.887], [5.923, 7.804, 18.95], [0.689, 10.048, 17.767], [6.348, 4.887, 14.558], [8.0, 4.281, 22.94], [3.939, 0.679, 17.468], [6.531, 0.906, 21.528], [2.395, 10.315, 19.624], [7.928, 2.775, 19.27], [6.761, 2.72, 23.423], [9.392, 6.014, 22.952], [3.917, 0.908, 21.579], [4.118, 5.996, 23.464], [2.51, 8.281, 19.662], [2.793, 1.104, 23.226], [0.209, 2.76, 19.887], [4.403, 1.952, 12.514], [9.409, 4.16, 19.463], [2.102, 6.383, 20.272], [1.83, 0.679, 11.486], [9.728, 4.356, 14.974], [0.619, 1.264, 14.897], [0.668, 8.291, 13.691], [9.94, 8.427, 17.433], [4.709, 0.037, 14.495], [2.101, 8.62, 17.581], [7.066, 3.665, 16.914], [0.875, 4.876, 14.622], [1.803, 4.361, 12.278], [6.781, 3.021, 12.638], [3.617, 7.842, 16.602], [7.613, 5.411, 16.882], [3.802, 1.518, 14.181], [5.246, 5.767, 19.797], [1.166, 2.891, 18.251], [3.577, 4.515, 14.256], [9.592, 8.403, 12.789], [9.832, 3.529, 17.707], [8.524, 9.535, 20.138], [6.824, 5.589, 11.986]]}, "structure_after_r2SCAN": {"cell_angstrom": [10.5, 10.5, 29.0], "elements": "O O O Si O O O Si Si Si O O O O Si O O O O O O O O O O Si Si O O O Si Si O Si O O Si O O O Si Si Si O Si O O Si O O O O O O O O Si O Si O O Si Si O Si O Si Si O Si O O O Hf O O Hf O O Hf O O O Hf O O Hf Hf Hf O O Hf Hf O O O Hf Hf O O O O O O O Hf O Hf Hf Hf O O O O O O O Hf O O Hf O O Hf O Hf O O O Hf Hf O Hf O O O O O O O O Hf Hf O O Ti O O Ti Ge O O O O O O O O Ti Ge Ti O Ti O Ti O O O", "tags": "100111011010110110000010100110101110001000001010011100100010110000110111221221111112122221112211212222122111121212221111221121111111212112222121111111111111111111111111", "positions_angstrom": [[9.123, 5.813, 15.776], [8.244, 7.063, 5.167], [1.873, 1.411, 6.986], [2.205, 4.11, 13.745], [2.086, 2.534, 14.276], [2.207, 6.062, 10.15], [1.326, 9.439, 7.256], [7.482, 6.75, 10.94], [10.298, 2.906, 9.542], [7.905, 9.722, 8.463], [5.396, 8.803, 16.623], [9.821, 8.393, 6.446], [7.728, 0.365, 15.66], [10.477, 1.34, 13.203], [4.308, 3.884, 6.376], [2.714, 8.928, 12.256], [5.84, 2.691, 10.145], [9.495, 9.501, 8.792], [7.973, 9.884, 5.252], [5.726, 4.216, 5.652], [7.394, 2.097, 5.52], [3.8, 10.243, 7.481], [1.255, 3.563, 9.777], [7.485, 3.846, 7.569], [7.56, 6.058, 9.428], [7.238, 3.66, 5.956], [0.405, 1.994, 6.736], [10.102, 9.836, 11.646], [6.516, 8.105, 11.227], [1.698, 5.361, 7.722], [2.895, 9.977, 11.053], [2.68, 9.256, 8.103], [3.736, 4.031, 10.486], [2.146, 9.005, 13.768], [10.049, 1.817, 10.701], [7.784, 0.582, 7.582], [1.443, 4.853, 6.192], [3.001, 4.612, 5.681], [6.583, 0.517, 11.776], [8.394, 4.509, 5.178], [8.338, 4.94, 8.427], [3.43, 1.327, 7.376], [1.965, 6.646, 8.662], [0.536, 7.417, 8.719], [6.086, 9.679, 10.951], [4.382, 4.26, 7.98], [9.225, 4.114, 9.504], [0.031, 8.687, 7.848], [7.431, 8.528, 7.424], [2.285, 9.547, 9.634], [3.134, 8.241, 14.753], [4.498, 9.969, 10.811], [0.649, 3.451, 6.099], [0.347, 5.81, 5.389], [6.82, 9.912, 9.56], [4.195, 2.248, 6.289], [9.213, 5.822, 5.704], [9.158, 5.789, 7.331], [5.97, 2.046, 11.667], [9.852, 1.128, 5.856], [4.112, 7.472, 18.389], [0.291, 0.816, 11.728], [8.248, 0.815, 6.028], [3.086, 7.684, 8.043], [8.273, 8.459, 6.009], [10.147, 2.132, 8.131], [2.218, 4.515, 10.657], [4.521, 3.256, 9.328], [3.798, 1.894, 8.848], [7.269, 4.516, 13.05], [2.129, 0.092, 14.297], [8.968, 7.188, 11.463], [9.396, 0.999, 21.306], [5.472, 9.836, 22.007], [7.734, 8.181, 17.64], [4.198, 2.693, 23.204], [5.671, 6.156, 21.694], [0.58, 8.923, 19.401], [1.353, 1.474, 16.744], [3.375, 4.797, 19.168], [10.216, 5.873, 19.579], [9.794, 2.52, 15.254], [1.906, 4.573, 17.812], [3.092, 7.719, 22.951], [8.5, 8.525, 14.027], [1.304, 4.369, 21.511], [5.565, 2.623, 21.664], [8.026, 0.956, 22.842], [0.634, 6.365, 21.494], [6.155, 6.104, 16.865], [9.436, 0.66, 18.078], [7.712, 0.636, 19.415], [2.852, 4.372, 22.814], [3.653, 9.674, 23.399], [9.194, 3.864, 21.086], [7.324, 7.187, 20.423], [0.233, 2.567, 21.771], [4.057, 1.066, 19.07], [6.271, 8.104, 22.496], [7.12, 5.944, 23.191], [4.058, 4.276, 21.168], [6.586, 4.342, 21.287], [4.681, 4.03, 17.713], [8.986, 9.477, 22.804], [1.397, 8.314, 22.041], [8.718, 9.148, 15.855], [6.738, 1.008, 17.753], [5.607, 0.256, 16.09], [6.394, 4.075, 18.761], [8.247, 7.578, 22.366], [3.724, 6.061, 16.165], [9.394, 2.626, 23.324], [4.897, 2.356, 15.318], [1.721, 2.702, 23.376], [1.822, 6.127, 23.255], [1.376, 0.71, 21.836], [5.743, 9.622, 19.691], [9.27, 7.702, 19.002], [8.889, 4.504, 13.347], [2.868, 2.693, 19.15], [10.483, 9.806, 21.242], [4.125, 7.746, 21.292], [8.104, 5.391, 18.425], [8.531, 1.989, 16.868], [6.409, 0.013, 23.582], [4.939, 4.514, 15.647], [9.758, 7.8, 21.064], [10.397, 10.319, 15.637], [5.533, 2.457, 19.646], [6.064, 7.764, 18.678], [0.819, 10.021, 17.541], [6.548, 4.886, 14.46], [8.158, 4.27, 22.689], [4.05, 0.641, 17.224], [6.689, 0.895, 21.277], [2.548, 10.318, 19.388], [8.079, 2.761, 19.033], [6.919, 2.708, 23.172], [9.55, 6.002, 22.702], [4.075, 0.897, 21.328], [4.277, 5.984, 23.213], [2.663, 8.284, 19.418], [2.951, 1.092, 22.975], [0.362, 2.769, 19.627], [4.501, 1.999, 12.394], [9.552, 4.15, 19.213], [2.245, 6.389, 20.032], [1.925, 0.75, 11.443], [9.861, 4.372, 14.839], [0.74, 1.27, 14.795], [0.702, 8.255, 13.676], [10.088, 8.416, 17.217], [4.789, 0.013, 14.29], [2.242, 8.611, 17.362], [7.205, 3.66, 16.708], [1.036, 4.87, 14.589], [1.801, 4.357, 12.206], [6.912, 3.025, 12.54], [3.744, 7.798, 16.389], [7.708, 5.42, 16.639], [3.888, 1.515, 14.025], [5.388, 5.744, 19.556], [1.31, 2.917, 17.988], [3.709, 4.477, 14.072], [9.682, 8.393, 12.651], [9.979, 3.547, 17.463], [8.665, 9.499, 19.904], [6.898, 5.604, 11.924]]}, "run_times": ["melt and quench of 2 cells with the learned potential PET-MAD, 64 runs (168 atoms): 2,078 to 5,121 s each on 4 vCPUs (AMD EPYC, Intel Xeon).", "r²SCAN relaxation, 128 runs (168 atoms): 101 to 669 s each on 16 vCPUs (AMD EPYC, Intel Xeon).", "HSE06 single point, 4 runs (168 atoms): 376 to 597 s each on 16 vCPUs (AMD EPYC)."]}